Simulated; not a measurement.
{"formula": "C4H12Cu3Mo2N2O10", "space_group": "P-1", "property": "electronic permittivity and Born charges", "method": {"name": "HSE06 perturbation theory, with the ions held, on the structure from r²SCAN+U+rVV10 (U = 2.7 eV on Mo), in its magnetic order", "program": "dft", "known_error": "In our tests of HSE06 on 15 magnetic insulators, beside four in which it gave no value or didn't finish, the electronic permittivity was typically 6% from the measured one, and no crystal's mean error was much over 10%, except in two compounds of Eu, whose values were 20 and 51% too high, but no tested crystal was molecular or hydrogen-bonded."}, "notes": ["The indices and the reflectance, at normal incidence, hold well below the gap and above the vibrations, and the polarisability is by Clausius and Mossotti's relation. A single permittivity is a mean over directions, and the single index and the reflectance follow from the mean electronic permittivity. The principal indices are listed lowest first, and the birefringence is their spread.", "Tensors have x along a and y in the plane of a and b, and a Born tensor is that of the atom at its site's listed position, with a row for each direction of the field. An element's sites are numbered in the structure's order.", "The structure's stability wasn't tested in HSE06.", "The remaining notes are on the crystal's structure and ground state.", "r²SCAN binds monovalent Cu in oxides too weakly against divalent Cu and the metal, by about 0.1 eV for each Cu atom in our test against measurement. So it makes Cu₂O unstable against CuO and Cu, though the real one is stable.", "r²SCAN+U+rVV10 can choose the wrong magnetic order, or give one to a crystal that really has none."], "caution": "Some of these results are doubtful; see the notes after them.", "structure": {"cell": {"a": 5.643, "b": 5.658, "c": 9.355, "alpha": 95.13, "beta": 91.89, "gamma": 100.23}, "sites": [["N", "2i", 0.0943, 0.518, 0.6492], ["H", "2i", 0.0776, 0.824, 0.4379], ["H", "2i", 0.0923, 0.1934, 0.3231], ["H", "2i", 0.242, 0.2138, 0.5759], ["H", "2i", 0.2521, 0.637, 0.6386], ["H", "2i", 0.2904, 0.4033, 0.0953], ["H", "2i", 0.275, 0.4777, 0.3771], ["Cu", "1a", 0, 0, 0], ["Cu", "2i", 0.1253, 0.4631, 0.8569], ["Mo", "2i", 0.4692, 0.9451, 0.1843], ["C", "2i", 0.0906, 0.3002, 0.549], ["C", "2i", 0.1036, 0.3598, 0.3932], ["O", "2i", 0.1256, 0.3546, 0.0545], ["O", "2i", 0.141, 0.904, 0.168], ["O", "2i", 0.361, 0.8348, 0.9158], ["O", "2i", 0.427, 0.337, 0.8253], ["O", "2i", 0.4656, 0.929, 0.6412]], "relaxed_in": "r²SCAN+U+rVV10 (U = 2.7 eV on Mo)", "starting_structure": "a measured one from the Crystallography Open Database"}, "values": {"electronic_permittivity": 3.48, "refractive_index": 1.87, "principal_refractive_indices": [1.83, 1.855, 1.914], "birefringence": 0.084, "reflectance_below_the_gap": 0.091, "electronic_polarisability_Å3_per_formula_unit": 31.6, "electronic_permittivity_tensor": [[3.48, -0.11, 0.1], [-0.11, 3.44, -0.05], [0.1, -0.05, 3.53]], "born_charges_e": [{"site": "N", "mean": -0.8, "tensor": [[-0.59, -0.03, -0.11], [0, -0.75, 0.07], [-0.22, -0.1, -1.05]]}, {"site": "H1", "mean": 0.03, "tensor": [[0, -0.05, 0.01], [-0.11, 0.03, -0.01], [0.03, -0.06, 0.07]]}, {"site": "H2", "mean": 0.1, "tensor": [[0.12, -0.04, -0.09], [-0.03, 0.1, 0.03], [-0.1, 0.07, 0.07]]}, {"site": "H3", "mean": 0.08, "tensor": [[0.08, -0.01, 0], [0.03, 0.07, -0.01], [0.03, -0.09, 0.09]]}, {"site": "H4", "mean": 0.4, "tensor": [[0.36, 0.27, 0.13], [0.33, 0.6, 0.07], [0.18, 0.22, 0.25]]}, {"site": "H5", "mean": 0.47, "tensor": [[0.5, 0.09, 0.06], [0.24, 0.59, 0.19], [0.15, 0.06, 0.33]]}, {"site": "H6", "mean": 0.0, "tensor": [[-0.05, -0.1, -0.02], [-0.04, -0.01, 0.02], [-0.04, 0.09, 0.07]]}, {"site": "Cu1", "mean": 2.01, "tensor": [[2.25, -0.59, 0.9], [0.25, 2.17, 0.15], [0.19, -0.04, 1.62]]}, {"site": "Cu2", "mean": 2.22, "tensor": [[2.23, 0.25, -0.04], [-0.37, 2.2, -0.03], [-0.19, -0.18, 2.22]]}, {"site": "Mo", "mean": 4.37, "tensor": [[4.6, -0.27, -0.18], [-0.08, 4.12, -0.26], [0.21, -0.07, 4.39]]}, {"site": "C1", "mean": 0.26, "tensor": [[0.04, 0.08, -0.12], [0.08, 0.36, 0.19], [-0.14, 0.5, 0.37]]}, {"site": "C2", "mean": 0.25, "tensor": [[0.53, -0.1, 0.07], [-0.17, 0.18, -0.13], [0.29, -0.3, 0.04]]}, {"site": "O1", "mean": -1.41, "tensor": [[-1.21, -0.04, 0.01], [-0.08, -1.63, -0.21], [0.21, -0.05, -1.4]]}, {"site": "O2", "mean": -1.92, "tensor": [[-3.56, -0.19, -0.54], [-0.26, -1.03, 0.07], [-0.53, 0.01, -1.17]]}, {"site": "O3", "mean": -1.76, "tensor": [[-1.35, -0.61, 0.47], [-0.77, -2.1, 0.72], [0.44, 0.66, -1.82]]}, {"site": "O4", "mean": -1.83, "tensor": [[-1.96, 1.22, 0.13], [1.26, -2.77, -0.16], [-0.13, -0.01, -0.77]]}, {"site": "O5", "mean": -1.47, "tensor": [[-0.84, -0.17, -0.22], [-0.17, -1.06, -0.63], [-0.27, -0.71, -2.5]]}]}, "ground_state": {"method": "r²SCAN+U+rVV10", "program": "dft", "energy_above_hull_meV_per_atom": 199, "magnetic_order": "antiferromagnetic"}, "notes_on_the_results": {"notes": ["Where the gap without exact exchange is narrow or closed, as it is here, HSE06's electronic permittivity can be far off.", "The remaining notes are on the crystal's structure and ground state.", "The crystal has moments on Cu, which has no U, and in our tests on such compounds the gap in r²SCAN+U+rVV10 was typically a third of HSE06's."]}, "run_times": {"this_property": ["HSE06 single point (66 atoms, 16 k-points, spin-polarised): 2.1 min on 16 vCPUs (Intel Xeon).", "HSE06 DFPT permittivity and Born charges with their ground state (66 atoms, 16 k-points, further k-points of its own for the field's response, spin-polarised): 32 min on 32 vCPUs (Intel Xeon).", "Together these used 18 vCPU-hours."]}}